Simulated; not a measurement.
{"formula": "Tm2Co2Al", "space_group": "Immm", "property": "electric field gradients and quadrupole couplings", "method": {"name": "r²SCAN", "program": "our DFT code", "known_error": "In our tests on 74 crystals, none a known magnet or with a U, 83 quadrupole couplings lay typically 10% from the measured ones, but small ones can be far off, and in four salts with nearly degenerate d orbitals Fe's Mössbauer splittings were mostly 1.6 to 3 times too large."}, "notes": ["The gradients are for atoms at rest. Vzz is the tensor's principal value of largest size. A coupling is the size of eQVzz/h, for the isotope's tabulated quadrupole moment Q (Stone, IAEA, INDC(NDS)-0833, 2021).", "The gradients are those of the magnetic state, whose order, uneven filling of the orbitals or slight distortion can give a site a gradient or an asymmetry that the structure's symmetry forbids. Where it makes a site's atoms differ, the largest is given. An NQR line leaves out the hyperfine field of that order, which would split it.", "In our tests on five metals of lanthanides with 4f in the core, each relaxed in both codes, our DFT code's and VASP's gradients at atoms other than the lanthanide and Pt differed by up to a quarter, and small ones and their asymmetries by more.", "Any hyperfine field from the 4f moments of Tm is left out.", "The remaining notes are on the crystal's structure and ground state.", "Tm is calculated as trivalent, with its 4f electrons held in the core, so their moment and levels are left out. Its PAW file is pslibrary's, regenerated with an added f projector that was set by agreement with VASP.", "r²SCAN puts the magnetic metals Cr, Fe and Co too low in energy beside many of their compounds, so one that has been made can seem unstable, most of all where that element is among its competing phases.", "r²SCAN can give a metal moments that are too large, or that the real one lacks, and can choose the wrong order."], "caution": "Some of these results are doubtful; see the notes after them.", "structure": {"cell": {"a": 4.074, "b": 5.288, "c": 8.264}, "sites": [["Tm", "4i", 0, 0, 0.2944], ["Co", "4g", 0, 0.2854, 0], ["Al", "2b", 0, 0.5, 0.5]], "relaxed_in": "r²SCAN", "starting_structure": "a calculated one from the Open Quantum Materials Database"}, "values": {"sites": {"Tm": {"Vzz_1e21_V_per_m2": null}, "Co": {"Vzz_1e21_V_per_m2": 1.65, "asymmetry": 0.15, "isotope": "59Co", "quadrupole_coupling_size_MHz": 16.7, "highest_NQR_line_MHz": 3.58}, "Al": {"Vzz_1e21_V_per_m2": 2.89, "asymmetry": 0.77, "Vzz_axis": "along c", "isotope": "27Al", "quadrupole_coupling_size_MHz": 10.3, "highest_NQR_line_MHz": 2.82}}}, "ground_state": {"method": "r²SCAN", "program": "our DFT code", "energy_above_hull_meV_per_atom": 5, "magnetic_order_without_4f_moments": "antiferromagnetic"}, "notes_on_the_results": {"notes": ["In 10²¹ V/m², Vzz comes out as −13.6 (asymmetry 0.85) at Tm. That isn't given as a value, since the 4f electrons are frozen as a round shell, which leaves out their own gradient.", "By Löwdin's projections, Al's p orbital along the axis of Vzz holds 0.81 electrons, and the two across it 0.89 each on average. These counts move charge from anions to cations, so they compare only between sites with like neighbours, and to about 0.03 electron. In our tests an imbalance of under 0.2 electron followed the gradient poorly.", "At Co, a coarser mesh of k-points may change the gradient by up to a quarter, or by 0.04 × 10²¹ V/m² where it is small.", "Where the asymmetry is near 1, Vzz's sign and axis say little."]}, "run_times": {"this_property": ["Our DFT code, r²SCAN single point with electric field gradients, 2 runs (10 atoms, spin-polarised): 59 s (1,024 k-points) and 89 s (2,304 k-points) on 16 vCPUs (AMD EPYC).", "Our DFT code, r²SCAN single point (10 atoms, 576 k-points, spin-polarised): 27 s on 16 vCPUs (AMD EPYC).", "Together these used 47 vCPU-minutes."]}}